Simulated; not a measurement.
{"formula": "CuInS2", "space_group": "P-4m2", "property": "core-level binding energy in X-ray photoemission", "of": {"line": "Cu 2p3/2"}, "method": {"name": "HSE06 without the valence electrons' spin–orbit coupling, with a core electron taken out of one atom in a supercell of 32 atoms, and the valence electrons relaxed (ΔSCF)", "program": "dft", "known_error": "In our tests without moments, this calculation in HSE06 put 15 measured lines of elements past Ti too low by 0.4 to 2.8 eV, so only differences between one element's crystals should be set against measurements."}, "notes": ["The hole leaves the supercell charged. The DFT code adds 0.26 eV for its periodic images, with the electrons' permittivity of 8.8 to 9.6 that it gives in r²SCAN.", "Counted from the valence band's top, an energy tells as much of that top as of the atom's charge, and a spectrum that is counted from the Fermi level would lie higher.", "The energies are the calculation's own, with no measured line to set their scale. In the supercell, the DFT code's search for a lower state of the electrons was off. Satellites, vibrations and surfaces are left out.", "The remaining notes are on the crystal's structure and ground state.", "r²SCAN puts Cu's and Ag's filled d levels too high, so such a compound's gap is typically 0.6 to 1.1 eV too narrow, and can close."], "values": {"binding_energy_from_the_valence_band_top_eV": 929.4, "counted_from": "the valence band's top"}, "structure": {"cell": {"a": 3.932, "c": 5.49}, "sites": [["Cu", "1a", 0, 0, 0], ["In", "1c", 0.5, 0.5, 0.5], ["S", "2g", 0, 0.5, 0.2222]], "relaxed_in": "r²SCAN", "starting_structure": "a calculated one from the Open Quantum Materials Database"}, "ground_state": {"method": "r²SCAN", "program": "dft", "energy_above_hull_meV_per_atom": 0, "magnetic_order": "none"}, "notes_on_the_results": {"notes": ["The same calculation in plain r²SCAN gives 935.38 eV. Part of that difference is the core's own, and alike in all of the element's crystals."]}, "run_times": {"this_property": ["HSE06 single point (4 atoms, 128 k-points): 15 s on 16 vCPUs (AMD EPYC).", "r²SCAN DFPT permittivity and Born charges with their ground state (4 atoms, 392 k-points, 4,046-point k-mesh for the density and further k-points of its own for the field's response): 40 s on 4 vCPUs (AMD EPYC).", "pydefect, image-charge correction: 2 s on 4 vCPUs (AMD EPYC).", "HSE06 ΔSCF core-level binding energy from a ground state and a spin-polarised core-hole run (32 atoms, 16 k-points): 12 min on 16 vCPUs (AMD EPYC).", "r²SCAN single point (4 atoms, 128 k-points): 4 s on 4 vCPUs (AMD EPYC).", "r²SCAN ΔSCF core-level binding energy from a ground state and a spin-polarised core-hole run (32 atoms, 16 k-points): 32 s on 16 vCPUs (AMD EPYC).", "Together these used 3.5 vCPU-hours."]}}